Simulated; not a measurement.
{"formula": "InNbO4", "space_group": "C2/m", "property": "point defect", "of": {"defect": "W on Nb's site"}, "method": {"name": "DD-RSH-CAM supercell at one k-point, with the atoms held where r²SCAN left them after a search in PBEsol, and corrected for its size", "program": "VASP 6.6.1, with our DFT code for the band gap and the permittivities, and pydefect 0.10.1 for the correction", "known_error": "Seventeen donors' levels were 0.19 eV from measured ones on average, but the six deeper than 0.1 eV were 0.4 off and the worst 1.7."}, "notes": ["Charges from +1 to −1 were calculated, in a supercell of 72 atoms whose images lie 9.9 Å apart. There, at one mean-value k-point, away from Γ, VASP relaxed ten defect structures with PBEsol, and then, with r²SCAN, the best at each charge that the defect held. A relaxation stops, often at its first step in the second functional, once it is predicted to gain under 4 meV more in the first or 8 meV in the second, and that gain is counted. One that runs out of steps may have up to 50 meV left. The size correction (after Kumagai and Oba) uses a static permittivity of 11 to 32 by axis.", "Where W has a partly filled d or f shell, its levels are less sure, since its structures and spins come from semilocal functionals, and a hybrid too can misplace such a shell.", "Each charge's spin was chosen at a k-point that splits degenerate levels, and in PBEsol unless another came close there, so a higher one may be the true one. Only the nearest neighbours are listed, so longer bonds may be left out.", "Spin–orbit coupling is left out, though it is strong in the 5d shell of W, so any level or spin that involves that shell is less sure.", "The remaining notes are on the crystal's structure and ground state.", "In a wide-gap oxide of Ti, V, Nb, Ta, Mo or W, the gap in r²SCAN is typically 0 to 15% below the measured edge of absorption, by our tests."], "caution": "Some of these results are doubtful; see the notes after them.", "values": {"host_band_gap_eV": 6.49, "stable_charges": null, "transition_levels": [{"charges": "+1/0", "above_valence_band_eV": 4.59, "below_conduction_band_eV": 1.91}, {"charges": "0/-1", "above_valence_band_eV": null, "below_conduction_band_eV": null}]}, "structure": {"cell": {"a": 13.252, "b": 3.89, "c": 6.967, "beta": 107.35}, "sites": [["In", "4i", 0.1942, 0, 0.2986], ["Nb", "4i", 0.0985, 0, 0.7177], ["O", "4i", 0.0502, 0, 0.3695], ["O", "4i", 0.1312, 0, 0.9877], ["O", "4i", 0.2468, 0, 0.6472], ["O", "4i", 0.3731, 0, 0.3051]], "relaxed_in": "r²SCAN", "starting_structure": "a calculated one from the Open Quantum Materials Database"}, "ground_state": {"method": "r²SCAN", "program": "our DFT code", "energy_above_hull_meV_per_atom": 45, "magnetic_order": "none"}, "notes_on_the_results": {"notes": ["VASP then ran DD-RSH-CAM on three of the defect's structures and on the perfect cell, with the atoms held. Those are the states that were stable in r²SCAN or might become so, with any other spin that lay lowest in PBEsol but that neither of the two could hold, and the hybrid hasn't tested any other charge. The valence-band top is the perfect cell's highest level, moved by r²SCAN's step from its k-point to the true top, and the gap of 6.5 eV is DD-RSH-CAM's by our DFT code. DD-RSH-CAM's share of exact exchange falls from 100% at short range to 24% at long range, which is the inverse of the crystal's electronic permittivity, and is half way between at 0.4 Å. Where a band edge is made of d levels whose shell isn't full, DD-RSH-CAM's gap can be far too wide: by 1 to 3 eV in the monoxides from MnO to NiO (Liu et al., 2020, J. Phys.: Condens. Matter 32, 015502). In our tests it is 0.7 eV too wide in TiO₂, whose shell is empty, and in LiCoO₂, whose cobalt has no moment, it is 6.5 eV where HSE06 gives 4.2.", "The study in r²SCAN has these doubts. At a charge of −1, but for the move of the conduction-band bottom to HSE06's, electrons are bound hardly more deeply than in the perfect crystal, if at all, and may lie on the host. So that charge isn't counted. Whether a charge more negative than 0 is stable isn't known, since that turns on an energy that this method can't give. The hybrid ran only on its structures, so a level beside a charge of −1 isn't settled here either.", "As the Fermi level rises through the gap, the defect's charge seems to go from +1 to 0, then −1. (+1/0) lies 4.59 eV above the valence-band top and 1.91 eV below the conduction-band bottom. (0/−1) isn't settled, and came out 6.36 eV above the valence-band top and 0.14 eV below the conduction-band bottom.", "Counting from the valence-band top, the study from r²SCAN's energies, in HSE06's gap of 5.1 eV, has (+1/0) at 3.98 eV; (0/−1) at 4.70 eV. That puts (+1/0) 1.08 eV and (0/−1) 0.35 eV below HSE06's conduction-band bottom. Not all of that study's levels are settled.", "At a charge of +1, it has 5 O at 1.76 to 2.08 Å, where Nb had 5 O at 1.80 to 2.16 Å. At a charge of 0, with one unpaired electron and 78% of the atoms' spin on one W, it has 5 O at 1.77 to 2.05 Å, where Nb had 5 O at 1.80 to 2.16 Å. At a charge of −1, it has 5 O at 1.78 to 2.05 Å, where Nb had 5 O at 1.80 to 2.16 Å.", "At a charge of −1, DD-RSH-CAM leaves a force of 1.5 eV/Å, net of any in the perfect cell, on an atom, so that state might gain up to some tenths of an eV by relaxing.", "The remaining notes are on the crystal's structure and ground state.", "The crystal lies 45 meV per atom above another structure of this formula, a measured one (COD 1524100) in space group P2/c."]}, "run_times": {"this_property": ["Our DFT code, r²SCAN DFPT permittivity and Born charges with their ground state (12 atoms, 72 k-points, further k-points of its own for the field's response): 16 s on 16 vCPUs (AMD EPYC).", "Our DFT code, RPA@r²SCAN dielectric matrix at one q-point with its ground state (12 atoms, 4 k-points, 715 empty bands, 150 eV screening cutoff): 10 s on 16 vCPUs (AMD EPYC).", "Our DFT code, DD-RSH-CAM single point (12 atoms, 36 k-points): 23 s on 16 vCPUs (AMD EPYC).", "Our DFT code, DD-RSH-CAM's screened stand-in single point with band energies (12 atoms, 36 k-points, bands at 5 k-points): 44 s on 16 vCPUs (Intel Xeon).", "Our DFT code, r²SCAN single point (12 atoms, 72 k-points): 7 s on 4 vCPUs (Intel Xeon).", "Our DFT code, HSE06 single point with band energies (12 atoms, 36 k-points, bands at 5 k-points): 40 s on 16 vCPUs (Intel Xeon).", "Our DFT code, r²SCAN single point with band energies (12 atoms, 135 k-points, bands at 4 k-points): 13 s on 4 vCPUs (Intel Xeon).", "Our DFT code, r²SCAN DFPT Γ-point phonons, permittivity and Born charges with their ground state (12 atoms, 72 k-points, further k-points of its own for the field's response): 22 s on 16 vCPUs (AMD EPYC).", "pydefect, finite-size charge corrections, 12 runs: 2 to 4 s each on 4 vCPUs, summing to 29 s.", "Its runs, timed or not, include those on the perfect crystal, and the semilocal search for the defect's structures."]}}